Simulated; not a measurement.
{"formula": "ZnAl2Se4", "space_group": "I-4", "property": "quasiparticle band gap", "method": {"name": "G₀W₀ from r²SCAN, without phonons or spin–orbit coupling, but for the values that name the coupling", "program": "dft", "known_error": "In our tests on 44 semiconductors without heavy atoms, none an oxide, G₀W₀ from r²SCAN missed the measured band gap by 0.15 eV on average, and was more often too wide."}, "notes": ["For the gap with spin–orbit coupling, each band edge is moved as the coupling moves it in r²SCAN.", "Excitons absorb light below this gap: by some tens of meV in a covalent semiconductor, by up to several tenths of an eV in an oxide, and by 1 to 4 eV where molecular ions or separate groups, such as NO₂⁻ or VO₄³⁻, hold them.", "The DFT code gives the quasiparticle levels, and our own scripts extrapolate them in plane waves and k-points and interpolate them onto a denser mesh of k-points.", "Coordinates of k are in the reciprocal axes of the conventional cell."], "caution": "Some of these results are doubtful; see the notes after them.", "structure": {"cell": {"a": 5.571, "c": 10.909}, "sites": [["Zn", "2a", 0, 0, 0], ["Al", "2b", 0, 0, 0.5], ["Al", "2c", 0, 0.5, 0.25], ["Se", "8g", 0.2385, 0.2511, 0.6313]], "relaxed_in": "r²SCAN", "starting_structure": "a measured one from the Crystallography Open Database"}, "values": {"band_gap_eV": 3.92, "gap_type": "direct, or nearly so", "valence_top_at": "Γ", "conduction_bottom_at": "Γ", "least_direct_gap_eV": 3.92, "numerical_error_eV": 0.07, "quasiparticle_weight_at_valence_top": 0.79, "quasiparticle_weight_at_conduction_bottom": 0.81, "gap_between_the_same_states_in_r²SCAN_eV": 2.87, "gap_between_the_same_states_with_bare_exchange_eV": 9.3, "band_gap_with_spin_orbit_eV": 3.8, "gap_type_with_spin_orbit": "direct", "least_direct_gap_with_spin_orbit_eV": 3.8}, "measured": ["The measured band gap is 3.52 eV, at 13 K, by optical spectroscopy, on a single crystal, taken here to be of the form with space group I-4 (Hyun et al., 2000).", "A measured gap includes the effects of vibrations and of spin–orbit coupling, which usually narrow it, and an optical one is lower again by the exciton's binding. Where the gap is indirect, a value that isn't said to be direct or indirect may be the lowest direct gap.", "Measured: band gap 3.68 eV (single crystal, 10 K, direct, from A exciton series limit, E||c, excitonic reflection spectra).", "Measured: band gap 3.5 eV (single crystal, 298 K)."], "ground_state": {"method": "r²SCAN", "program": "dft", "energy_above_hull_meV_per_atom": 0, "band_gap_eV": 2.87, "magnetic_order": "none"}, "notes_on_the_results": {"notes": ["Other k-points, in another valley or along a flat band, lie so near an edge in energy that whether the gap is direct is too close to tell. Taken at face value, the valence band is 0.01 eV lower at a point near k = (0.17, 0.17, 0) than at Γ.", "On 32 k-points, with the screening and the empty bands cut off at 100 eV, G₀W₀'s gap is an unconverged 3.82 eV. Extrapolating the mesh, from 16 and 32 points, changes that by +0.05 eV. Extrapolating the basis, by runs with harder PAW files and cutoffs of up to 260 eV on a coarser mesh, and by a remainder that is fitted to higher cutoffs in small cells, changes it by +0.05 eV. The numerical error is about ±0.07 eV, mostly from the basis.", "The remaining notes are on the crystal's structure and ground state.", "Only estimates put some other structures of this formula higher, so one may still be lower. They rest partly on a stored DFT result in the DFT code's r²SCAN+rVV10, shifted by a fit to the scale of the DFT code's r²SCAN, and partly on a structure that a learned potential relaxed, and DFT didn't."]}, "run_times": {"this_property": ["G₀W₀@r²SCAN quasiparticle energies with their ground state, 6 runs (7 atoms): from 7 s (4 k-points, 425 bands, 100 eV screening cutoff) to 55 s (4 k-points, 1,665 bands, 260 eV screening cutoff) on 4 vCPUs (AMD EPYC), summing to 2.6 min.", "r²SCAN single point with band energies (7 atoms, 4×4×4 k-mesh, bands at 4 k-points): 5 s on 4 vCPUs (AMD EPYC).", "r²SCAN+SOC single point with band energies (7 atoms, 4×4×4 k-mesh, with a search for the band edges over many further k-points): 10 s on 16 vCPUs (AMD EPYC).", "Together these used 13 vCPU-minutes."]}}